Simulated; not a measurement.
{"formula": "Y10NiCd3", "space_group": "P6_3/mmc", "property": "Bader charges", "method": {"name": "r²SCAN, with Bader's analysis of the density", "program": "our DFT code", "known_error": "In our tests on over 100 crystals, our DFT code's and VASP's mean charges of an element differed by 0.01 e in the median, and by about 0.3 e at most, in perchlorates, where our DFT code's match a calculation with all the electrons."}, "notes": ["A Bader charge is not an oxidation state: in a salt it's usually smaller, and in an alloy it also counts how the atoms share the space.", "Our own script averages the atoms' charges, and gives any maximum of the density on a bond between two like atoms of a non-metal or metalloid to those atoms.", "Electrons between the atoms, as in an electride, count as an atom's unless the density has a maximum there."], "caution": "Some of these results are doubtful; see the notes after them.", "values": {"mean_charges_e": {"Y": null, "Ni": -2.89, "Cd": -2.07}, "mean_basin_volumes_Å3": {"Y": 23.0, "Ni": 33.5, "Cd": 39.2}, "electrons_outside_the_atoms_per_formula_unit": null}, "structure": {"cell": {"a": 9.72, "c": 9.67}, "sites": [["Y", "2a", 0, 0, 0], ["Y", "6h", 0.5441, 0.0882, 0.25], ["Y", "12k", 0.2104, 0.4208, 0.0651], ["Ni", "2c", "1/3", "2/3", 0.25], ["Cd", "6h", 0.884, 0.768, 0.25]], "relaxed_in": "r²SCAN", "starting_structure": "a calculated one from the Materials Project"}, "ground_state": {"method": "r²SCAN", "program": "our DFT code", "energy_above_hull_meV_per_atom": 0, "magnetic_order": "none"}, "notes_on_the_results": {"notes": ["The density has maxima away from the nuclei, whose 1.42 electrons per formula unit belong to no atom.", "Some are so faint that a small change of the density could remove them. Y has +1.05 e with them and about +0.91 without, so its charge is not settled.", "The basins leave out 4% of the cell, where the density is under 0.001 electrons per bohr³ or belongs to no atom."]}, "run_times": {"this_property": ["Our DFT code, r²SCAN single point with Bader charges (28 atoms, 5×5×5 k-mesh): 41 s on 16 vCPUs (AMD EPYC)."]}}